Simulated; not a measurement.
{"formula": "Cu2WS4", "space_group": "I-42m", "property": "relaxed structure and formation energy", "method": {"name": "r²SCAN+rVV10", "program": "dft", "known_error": "On layered crystals in our tests, it missed measured formation enthalpies by 0.08 eV per atom and volumes by 1.9% on average. Its competing phases and elements may have used any of our builds. Put on one zero, their energies agreed within 0.13 meV per atom in nine of ten, but about one magnetic run in fifty ended in another state."}, "notes": ["The values with spin–orbit coupling rest on a further run, with no atom moved. All the others leave it out.", "The hull is built from a list of measured and predicted phases of these elements, in the same method. Most of those were relaxed by a learned potential and then loosely by DFT, which in a few left the potential's cell as it was.", "In our tests the cohesive energies of 22 transition metals missed by 0.4 eV per atom on average, and a compound carries its elements' errors in proportion.", "The formation energy is relative to fcc Cu, bcc W and orthorhombic S₈.", "r²SCAN+rVV10 puts Cu's and Ag's filled d levels too high, so such a compound's gap is typically 0.6 to 1.1 eV too narrow, and can close."], "structure": {"cell": {"a": 5.393, "c": 10.119}, "sites": [["Cu", "4c", 0, 0.5, 0], ["W", "2a", 0, 0, 0], ["S", "8i", 0.239, 0.239, 0.1274]], "relaxed_in": "r²SCAN+rVV10", "before_relaxation": {"source": "a measured one from the Crystallography Open Database", "space_group": "I-42m", "cell": {"a": 5.444, "c": 10.069}, "sites": [["Cu", "4c", 0, 0.5, 0], ["W", "2a", 0, 0, 0], ["S", "8i", 0.2381, 0.2381, 0.1189]]}}, "values": {"formation_energy_eV_per_atom": -0.52, "energy_above_hull_meV_per_atom": 39, "cohesive_energy_eV_per_atom": 4.66, "band_gap_eV": 1.61, "gap_is_direct": false, "least_direct_gap_eV": 1.95, "density_g_per_cm3": 4.96, "volume_Å3_per_atom": 21.02, "magnetic_order": "none", "formation_energy_with_spin_orbit_eV_per_atom": -0.51, "band_gap_with_spin_orbit_eV": 1.59, "least_direct_gap_with_spin_orbit_eV": 1.92, "dimensions_of_bonding": 2, "is_polar": false, "nearest_neighbours_Å": {"W–S": 2.23, "Cu–S": 2.3}, "neighbours": {"Cu": "4 S at 2.30 Å and 2 W at 2.70 Å [CuS₄ tetrahedron, angles 105 to 112°]", "W": "4 S at 2.23 Å and 4 Cu at 2.70 Å [WS₄ tetrahedron]", "S": "1 W at 2.23 Å and 2 Cu at 2.30 Å"}, "shortest_distances_of_other_pairs_Å": {"Cu–Cu": 3.81}, "lowest_mixture_of_other_formulas": [{"formula": "CuS", "space_group": "R-3m", "share_of_atoms": 0.571, "formation_energy_eV_per_atom": -0.291, "structure_is_from": "our own calculations"}, {"formula": "WS2", "space_group": "P6_3/mmc", "share_of_atoms": 0.429, "formation_energy_eV_per_atom": -0.916, "structure_is_from": "the Materials Project"}], "energy_above_that_mixture_meV_per_atom": 39}, "measured": ["Measured at an unlisted temperature: a = 5.444 Å and c = 10.069 Å (Crossland and Evans, Chemical Communications, page 2292, 2003; COD 7117863). The relaxed volume is 1.4% smaller. In the measured cell, the relaxed fractional coordinates put every atom within 0.09 Å of its measured place.", "The measured optical gap is about 2.1 eV, at an unstated temperature, by diffuse reflectance, on a powder, taken here to be of the form with space group I-42m (Wang et al., Advanced Science, 2015)."], "notes_on_the_results": {"notes": ["DFT reaches this structure both by itself and after a learned potential has taken the relaxation's first steps. No distortion of lower symmetry was looked for, except any that an order of spins or orbitals brings, so the crystal may be unstable against one.", "Through its 4 S, Cu shares edges with 2 W, and corners with 4 Cu (Cu–S–Cu 112°). Through its 4 S, W shares edges with 4 Cu.", "The strongest bonds, judged by their lengths, form layers, and the shortest contact between those is S–S at 3.67 Å.", "The CuS in the mixture lies 8 meV per atom below a measured form, which is in space group P6_3/mmc (COD 9009723).", "Another structure of this formula, one from the Materials Project in space group P-42m, lies 6 meV per atom above the crystal.", "The relaxed crystal is itself among the listed phases, one from the Materials Project, and the Materials Project or the COD lists a sample in its space group.", "No moments survive from a start with parallel spins.", "The band gap is indirect, from the zone-boundary point k = (0.5, 0.5, 0) to the zone-boundary point k = (0, 0, 1). The least direct gap lies at the zone-boundary point k = (0.5, 0.5, 0). Here k is in the reciprocal axes of the conventional cell."]}, "run_times": {"relaxation_and_ground_state": ["The learned potential PET-MAD, first guess at the structure, which DFT may not use (7 atoms): 9 s on 4 vCPUs (Intel Xeon).", "r²SCAN+rVV10 single point, 3 runs (7 atoms): from 4 s (36 k-points) to 10 s (75 k-points, spin-polarised) on 4 vCPUs, summing to 22 s.", "r²SCAN+rVV10 relaxation, 5 runs (7 atoms): from 5 s (36 k-points, 4 steps) to 19 s (75 k-points, 7 steps) on 4 vCPUs, summing to 46 s.", "r²SCAN+rVV10 single point with band energies, 3 runs (7 atoms, 75 k-points): from 5 s (bands at 12 k-points) to 15 s (bands at 63 k-points) on 4 vCPUs, summing to 28 s.", "r²SCAN+rVV10+SOC single point with band energies (7 atoms, 36 k-points, bands at 9 k-points): 8 s on 4 vCPUs (Intel Xeon 6975P-C).", "Together these used 7.5 vCPU-minutes."]}}